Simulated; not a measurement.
{"formula": "BaBiO3", "space_group": "C2/m", "property": "elastic stiffness", "method": {"name": "r²SCAN, from the stresses under strains of about 1% with the atoms relaxed, at 0 K", "program": "dft", "known_error": "In our tests of r²SCAN on semiconductors and insulators without moments, the bulk modulus was typically 6% from the measured one (167 crystals), and the shear modulus 4%, mostly too high (57)."}, "notes": ["The constants are the independent ones, in Voigt's notation, with x along a and y in the plane of a and b.", "The first three moduli are a polycrystal's, as Hill's means of Reuss's and Voigt's bounds, and they give the sound speeds and the Debye temperature. The hydrostatic bulk modulus is a single crystal's, in the limit of zero pressure. The minimum conductivity is Cahill's estimate of what vibrations alone would carry in the same solid fully disordered, at high temperature, and isn't the crystal's.", "An elastically stable crystal can still have unstable vibrations.", "The values leave out spin–orbit coupling."], "caution": "The crystal's structure or ground state is in some doubt; see the notes after the results.", "structure": {"cell": {"a": 10.641, "b": 6.15, "c": 6.207, "beta": 125.33}, "sites": [["Ba", "4i", 0.2489, 0, 0.7425], ["Bi", "2a", 0, 0, 0], ["Bi", "2d", 0, 0.5, 0.5], ["O", "4i", 0.2606, 0, 0.1886], ["O", "8j", 0.0396, 0.2577, 0.3011]], "relaxed_in": "r²SCAN", "starting_structure": "a measured one from the Crystallography Open Database"}, "values": {"bulk_modulus_GPa": 119, "shear_modulus_GPa": 46.2, "young_modulus_GPa": 123, "poisson_ratio": 0.33, "elastically_stable": true, "elastic_constants_GPa": {"C11": 199, "C12": 68.0, "C13": 90.3, "C22": 192, "C23": 88.9, "C33": 192, "C44": 33.0, "C55": 62.1, "C66": 34.3, "C15": 5.8, "C25": -12.4, "C35": -10.4, "C46": -2.0}, "density_g_per_cm3": 7.9, "hydrostatic_bulk_modulus_GPa": 119, "bulk_modulus_bounds_GPa": [119, 120], "shear_modulus_bounds_GPa": [44.2, 48.2], "universal_anisotropy_index": 0.47, "bulk_over_shear_modulus": 2.58, "young_moduli_along_x_y_z_GPa": [149, 145, 130], "linear_compressibilities_along_x_y_z_per_TPa": [2.81, 3.12, 2.48], "longitudinal_sound_speed_km_per_s": 4.78, "transverse_sound_speed_km_per_s": 2.42, "mean_sound_speed_km_per_s": 2.71, "debye_temperature_K": 317, "minimum_lattice_thermal_conductivity_W_per_m_K": 0.82}, "measured": ["Measured: bulk modulus 157 GPa (high-pressure X-ray diffraction).", "Measured on BaBiO3 (orthorhombic): density 7.88 g/cm³."], "ground_state": {"method": "r²SCAN", "program": "dft", "energy_above_hull_meV_per_atom": 0, "magnetic_order": "none"}, "notes_on_the_results": {"notes": ["The remaining notes are on the crystal's structure and ground state.", "In r²SCAN, a gap as narrow as this crystal's is often half the real one, or less."]}, "run_times": {"this_property": ["r²SCAN relaxation in a fixed cell for the elastic constants, 9 runs (10 atoms, 10×10×10 k-mesh): from 14 s (1 step) to 7.5 min (13 steps) on 16 vCPUs, summing to 24 min.", "r²SCAN single point for the elastic constants (10 atoms, 10×10×10 k-mesh): 8 s on 16 vCPUs (AMD EPYC).", "Together these used 6.5 vCPU-hours."]}}